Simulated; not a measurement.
{"formula": "InAl2P3", "space_group": "Cc", "property": "point defect", "of": {"defect": "Mg on In's site"}, "method": {"name": "HSE06 supercell at one k-point, with the atoms held where r²SCAN left them after a search in PBEsol, and corrected for its size", "program": "VASP 6.6.1, with our DFT code for the band gap and the permittivities, and pydefect 0.10.1 for the correction", "known_error": "Only two deep acceptors' levels were checked, which were 0.06 and 0.13 eV deeper than measured."}, "notes": ["Charges from +1 to −1 were calculated, in a supercell of 48 atoms whose images lie 10.5 Å apart. There, at one mean-value k-point, away from Γ, VASP relaxed ten defect structures with PBEsol, and then, with r²SCAN, the best at each charge that the defect held. A relaxation stops, often at its first step in the second functional, once it is predicted to gain under 4 meV more in the first or 8 meV in the second, and that gain is counted. One that runs out of steps may have up to 50 meV left. The size correction (after Kumagai and Oba) uses a static permittivity of 10.4 to 10.5 by axis.", "Only the nearest neighbours are listed, so longer bonds may be left out.", "A shallow level's depth isn't the hybrid's own, since the model takes its mass and permittivity from the study in r²SCAN.", "The remaining notes are on the crystal's structure and ground state.", "The gap in r²SCAN is typically 20 to 30% too narrow, by our tests."], "caution": "Some of these results are doubtful; see the notes after them.", "values": {"host_band_gap_eV": 2.32, "stable_charges": [0, -1], "transition_levels": [{"charges": "0/-1", "above_valence_band_eV": 0.07, "below_conduction_band_eV": 2.25, "kind": "shallow acceptor"}]}, "structure": {"cell": {"a": 6.87, "b": 11.917, "c": 6.865, "beta": 109.34}, "sites": [["In", "4a", 0, 0.0863, 0], ["Al", "4a", 0.0002, 0.4172, 1], ["Al", "4a", 0.0007, 0.2535, 0.5006], ["P", "4a", 0.1067, 0.4179, 0.3672], ["P", "4a", 0.1331, 0.2609, 0.869], ["P", "4a", 0.137, 0.093, 0.3906]], "relaxed_in": "r²SCAN", "starting_structure": "a calculated one from the Alexandria database"}, "ground_state": {"method": "r²SCAN", "program": "our DFT code", "energy_above_hull_meV_per_atom": 3, "magnetic_order": "none"}, "notes_on_the_results": {"notes": ["VASP then ran HSE06 on two of the defect's structures and on the perfect cell, with the atoms held. Those are the states that were stable in r²SCAN or might become so, and the hybrid hasn't tested any other charge. The valence-band top is the perfect cell's highest level, moved by r²SCAN's step from its k-point to the true top, and the gap of 2.3 eV is HSE06's by our DFT code.", "As the Fermi level rises through the gap, the defect's charge goes from 0 to −1. (0/−1) is shallow: no deeper state of its hole was found, and a hydrogen-like model with a calculated band mass of 0.53 free-electron masses binds it by roughly 0.065 eV. No positive state was found to be stable in the gap.", "Counting from the valence-band top, the study from r²SCAN's energies, in the same gap, has (0/−1) shallow, about 0.065 eV from the valence-band top by a hydrogen-like model.", "At a charge of −1, it has 4 P at 2.50 Å, where In had 4 P at 2.55 Å.", "In HSE06 some of the charge is in a band at a charge of 0, so that state is left out.", "These further numbers aren't settled. A state at a charge of 0 isn't counted, since some of the charge is in a band. If it is counted, then by HSE06's own states, at 0 and −1, (0/−1) lies 0.30 eV above the valence-band top. The energy of so spread a hole depends on the cell. At its one k-point, the perfect crystal's highest filled level lies 0.06 eV below the valence-band top, and the hole gains up to 0.12 eV by exchange with itself."]}, "run_times": {"this_property": ["Our DFT code, r²SCAN single point (12 atoms, 36 k-points): 9 s on 4 vCPUs (Intel Xeon 6975P-C).", "Our DFT code, HSE06 single point (12 atoms, 36 k-points): 42 s on 16 vCPUs (AMD EPYC).", "Our DFT code, r²SCAN single point with band energies (12 atoms, 80 k-points, bands at 4 k-points): 13 s on 4 vCPUs (Intel Xeon Platinum 8375C).", "Our DFT code, r²SCAN DFPT Γ-point phonons, permittivity and Born charges with their ground state (12 atoms, 4×4×4 k-mesh, 6×6×6 k-mesh for the density and further k-points of its own for the field's response): 7 s on one H100 GPU.", "pydefect, finite-size charge corrections, 10 runs: 2 to 3 s each on 4 vCPUs, summing to 21 s.", "Its runs, timed or not, include those on the perfect crystal, and the semilocal search for the defect's structures."]}}